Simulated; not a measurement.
{"formula": "NaMoO3(IO3)", "space_group": "P2_1", "property": "band gap", "method": {"name": "HSE06, without phonons or spin–orbit coupling, but for the values that name the coupling", "program": "dft", "known_error": "In our tests on 25 oxides of early transition metals to which it gave 2 to 4 eV, HSE06 missed the measured gap, mostly an edge of absorption, by 0.4 eV on average, and was usually too wide."}, "notes": ["HSE06's band edges were sought on its k-mesh, at points where the ground state's bands lie at or near their edges, and where its own levels pointed to a narrower gap. So a place that symmetry doesn't fix is usually taken from those bands, and is only rough.", "The change that spin–orbit coupling makes to the gap is from HSE06 made self-consistent with it.", "Coordinates of k are in the reciprocal axes of the conventional cell."], "values": {"band_gap_eV": 3.66, "gap_type": "indirect", "valence_top_at": "zone-boundary point k = (0, 0, 0.5)", "conduction_bottom_at": "near k = (0.19, 0, −0.06)", "least_direct_gap_eV": 3.78, "least_direct_gap_at": "near k = (0.12, 0, −0.32)", "band_gap_with_spin_orbit_eV": 3.6, "least_direct_gap_with_spin_orbit_eV": 3.73}, "structure": {"cell": {"a": 5.426, "b": 5.498, "c": 9.244, "beta": 102.87}, "sites": [["Na", "2a", -0.001, 0, 0.3949], ["Mo", "2a", 0.2412, 0.1465, 0.9732], ["I", "2a", 0.4378, 0.4104, 0.3286], ["O", "2a", 0.0014, 0.9321, 0.9752], ["O", "2a", 0.1645, 0.2548, 0.795], ["O", "2a", 0.2359, 0.8332, 0.6121], ["O", "2a", 0.3182, 0.1428, 0.2139], ["O", "2a", 0.3233, 0.3118, 0.4877], ["O", "2a", 0.4993, 0.4492, 0.0343]], "relaxed_in": "r²SCAN", "starting_structure": "a calculated one from the Open Quantum Materials Database"}, "ground_state": {"method": "r²SCAN", "program": "dft", "energy_above_hull_meV_per_atom": 9, "band_gap_eV": 2.72, "band_gap_with_spin_orbit_eV": 2.67, "magnetic_order": "none"}, "run_times": {"this_property": ["HSE06 single point with band energies, 2 runs (18 atoms): 26 s (12 k-points, bands at 3 k-points) and 36 s (36 k-points, bands at 7 k-points) on 16 vCPUs (Intel Xeon).", "HSE06+SOC single point with band energies (18 atoms, 12 k-points, bands at 3 k-points): 2.6 min on 16 vCPUs (Intel Xeon).", "Together these used 58 vCPU-minutes."]}}